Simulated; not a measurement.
{"formula": "Rb3NbTe2Se2", "space_group": "Fmm2", "property": "refractive index and optical absorption", "method": {"name": "r²SCAN+rVV10 by independent particles, moved to HSE06's gap, without excitons, local fields, phonons or spin–orbit coupling", "program": "dft", "known_error": "In our tests on 54 crystals with direct gaps over 1.2 eV, it missed the refractive index measured below the gap by 3% on average, while Abbe numbers were about a quarter too high, and absorption near the edge was often only half the measured."}, "notes": ["If p, d or f levels of Te form a band edge, spin–orbit coupling mixes them, which can brighten a weak or forbidden transition, though not one that parity forbids, and can shrink the spread between polarisations.", "The onsets share the error of HSE06's gap. In our tests on 150 semiconductors to which it gave 1 to 4 eV, HSE06 missed the measured gap by 0.3 eV on average, and was up to about 1 eV too narrow in ionic ones.", "Coordinates of k are in the reciprocal axes of the conventional cell.", "The remaining notes are on the crystal's structure and ground state.", "The gap in r²SCAN+rVV10 is typically 20 to 30% too narrow, by our tests."], "caution": "Some of these results are doubtful; see the notes after them.", "values": {"refractive_index_at_long_wavelengths": 2.26, "electronic_permittivity": 5.1, "refractive_index_at_589_nm": 2.66, "refractive_index_at_589_nm_by_polarisation": {"along a": 2.52, "along b": 2.88, "along c": 2.55}, "birefringence_at_long_wavelengths": 0.071, "birefringence_at_589_nm": 0.362, "abbe_number": null, "onset_of_direct_absorption_at_1_per_μm_eV": 2.14, "onset_above_band_gap_eV": 0.03, "onset_of_direct_absorption_at_10_per_μm_eV": 2.56, "direct_absorption_at_589_nm_per_μm": 0, "efficiency_of_an_ideal_solar_cell_0.5_μm_thick_by_direct_absorption_percent": 19.1}, "structure": {"cell": {"a": 11.036, "b": 12.873, "c": 8.757}, "sites": [["Rb", "4a", 0, 0, 0], ["Rb", "8b", 0.25, 0.25, 0.094], ["Nb", "4a", 0, 0, 0.5136], ["Te", "8c", 0, 0.1721, 0.3461], ["Se", "8d", 0.175, 0, 0.6728]], "relaxed_in": "r²SCAN+rVV10", "starting_structure": "a calculated one from the Open Quantum Materials Database"}, "ground_state": {"method": "r²SCAN+rVV10", "program": "dft", "energy_above_hull_meV_per_atom": 30, "magnetic_order": "none"}, "notes_on_the_results": {"notes": ["Every transition is moved up by 0.45 eV, which makes the least direct gap 2.11 eV, as in HSE06. That is also its band gap.", "The transition across r²SCAN+rVV10's least direct gap, at the zone-boundary point k = (0, 0, 1), is weak: its Kane energy 2|p|²/m is 0.71 eV, as a mean over polarisations (0.00 along a, 2.1 along b and 0.00 along c). The first transition at that point whose mean Kane energy is 1 eV or more lies 1.85 eV higher.", "Some polarisation reaches 1 per μm at 2.11 eV, and at 2.44 eV all of them do, a spread of 0.34 eV. By axis, it is first reached at 2.30 eV along a, 2.11 eV along b and 2.44 eV along c.", "Up to 9 eV, the mean ε₂, smoothed by 0.1 eV, has 5 peaks, of which the lowest in energy and the most prominent are 5.4 at 3.0 eV, 6.3 at 3.9 eV, 6.4 at 4.6 eV and 4.8 at 5.9 eV.", "The mean index rises by 0.4380 from 656 to 486 nm, for an Abbe number of 3.8, which doesn't count, since the crystal absorbs at or near those wavelengths.", "Sunlight (AM1.5G) offers 12.3 mA/cm² above the band gap of 2.11 eV, of which a film 500 nm thick on a mirror, with no reflection at its front, absorbs 11.5. With only the radiative loss of a perfect absorber with that gap, a film's efficiency would be 19.1%.", "Spin–orbit coupling, which is left out, narrows the least direct gap by 0.11 eV, and may move the onsets by as much. The absorption at 589 nm could then be much stronger."]}, "run_times": {"this_property": ["HSE06 single point (8 atoms, 32 k-points): 23 s on 16 vCPUs (Intel Xeon Platinum 8259CL).", "r²SCAN+rVV10 single point with independent-particle optics (8 atoms, 4×4×4 k-mesh, 110 bands, k·p interpolation between the k-points): 85 s on 4 vCPUs (Intel Xeon).", "r²SCAN+rVV10 single point with independent-particle optics (8 atoms, 4×4×4 k-mesh, 1 k-point for the optics, 23 empty bands): 53 s on 4 vCPUs (Intel Xeon).", "Together these used 15 vCPU-minutes."]}}